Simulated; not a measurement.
{"formula": "MgCoTi(PO4)3", "space_group": "R3c", "property": "magnetic ground state among collinear orders", "method": {"name": "r²SCAN+U (U = 2.3 eV on Co and 1.4 eV on Ti)", "program": "dft", "known_error": "On oxides and halides with a U in our tests, it told rightly whether a magnet has a net moment or is an antiferromagnet in 158 of 184, missed measured ordered moments by 0.3 μB on average, and gave an order to 10 of 11 that really have none. Its competing phases and elements may have used any of our builds. Put on one zero, their energies agreed within 0.13 meV per atom in nine of ten, but about one magnetic run in fifty ended in another state."}, "notes": ["The moments are spins alone, and a site's is that within a sphere whose radius is about 0.4 of its atom's shortest bond.", "A label such as O3 counts that element's sites, in the structure's order.", "In our tests on oxides, the gap in r²SCAN with a U missed measured ones by 0.5 eV on average, and was about as often too wide as too narrow."], "caution": "Some of these results are doubtful; see the notes after them.", "values": {"magnetic_order": "antiferromagnetic", "kind_of_order_is_decided_in_this_method": false, "net_moment_μB_per_formula_unit": 0.0, "site_moments_μB": {"Co": [3.05, -3.05], "O3": [0.1, -0.1], "O4": [0.05, -0.05]}, "list_of_orders": [{"order": "the ground state's order (spins opposed in all of the Co–Co pairs at 5.99 Å)", "energy_meV_per_magnetic_atom": -27}, {"order": "spins opposed in 2/3 of the Co–Co pairs at 5.99 Å", "energy_meV_per_magnetic_atom": -18.3}, {"order": "spins opposed in half of the Co–Co pairs at 5.99 Å", "energy_meV_per_magnetic_atom": -13.8}, {"order": "spins opposed in 1/3 of the Co–Co pairs at 5.99 Å", "energy_meV_per_magnetic_atom": -9.3}, {"order": "parallel spins", "energy_meV_per_magnetic_atom": 0}]}, "structure": {"cell": {"a": 8.545, "c": 20.336}, "sites": [["Mg", "6a", 0, 0, -0.0002], ["Co", "6a", 0, 0, 0.1407], ["Ti", "6a", 0, 0, 0.3527], ["P", "18b", -0.0009, 0.2947, 0.2453], ["O", "18b", 0.0037, 0.191, 0.3068], ["O", "18b", 0.0191, 0.1822, 0.922], ["O", "18b", 0.1426, 0.4636, 0.8504], ["O", "18b", 0.1661, 0.4826, 0.2384]], "relaxed_in": "r²SCAN+U (U = 2.3 eV on Co and 1.4 eV on Ti)", "starting_structure": "a calculated one from the Materials Project"}, "ground_state": {"method": "r²SCAN+U", "program": "dft", "energy_above_hull_meV_per_atom": 25}, "notes_on_the_results": {"notes": ["By their coarse meshes of k-points, the list's energies can be several meV off.", "Spins are opposed in all of the Co–Co pairs at 5.99 Å and in none at 8.38 Å. The spins form alternating (101) layers, 3.5 Å apart.", "This is the lowest state found from six collinear starts. The list's distances and energies, per Co, are from rougher runs with fewer k-points, on the structure relaxed from parallel spins. With the full k-points, and relaxed only where that promised a gain, this state lies 27 meV per Co below parallel spins. Relaxing this order promised next to no gain, so its structure is the one to which the parallel start relaxed. The list leaves out the state without moments, which lies at +629.", "The electrons with a U may settle in several states, and this is the lowest that a search found in this cell."]}}